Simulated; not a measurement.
{"film": "amorphous In–Ga–Zn oxide (In:Ga:Zn = 1:1:4)", "defect": "one added H", "series": "Added H atoms in amorphous In–Ga–Zn oxide (In:Ga:Zn = 1:1:4), from site to site", "method": "Plane-wave PAW DFT in our DFT code, at the one k-point (¼, ¼, ¼) and at the film's own fixed lattice. r²SCAN found the structures, with the middle of a smooth cutoff at 330 eV in the searches and then at 540 eV. HSE06, DD-PBE0 and HISS are single points at those structures, at 510 eV. DD-PBE0 has 1/ε∞ = 0.272 of exact exchange, by the film's calculated ε∞, and HISS is a double range-separated hybrid. An even number of electrons was relaxed without spin, and then tested for a lower magnetic state in r²SCAN, but in the hybrids only at saddles with a narrow gap. \"HSE06, relaxed\" is no single point, but has each structure converged again in HSE06. At each charge DFT relaxed starting structures about the site, and for a full shell that stayed there a learned potential proposed more. The lowest form at the site was taken, which needn't be the lowest in the cell. Where hops were searched, it then settled, step by step, into any lower minimum that it reaches with its electrons kept, either over less than 0.2 eV or, if that minimum is no hop away, by a way no higher than its lowest hop. Values are for the settled form unless they say otherwise. H was searched throughout one sphere, of radius 3.5 Å about an O, so its forms lie at different places. At +1 it's a hydroxyl. At −1 it was searched as H⁻ on metal, and separately as a hydroxyl beside two electrons that metals trap within 4.2 Å of the H, and a level takes the lower of those in each method unless it says otherwise. That second search mostly began by drawing two metals together as the O between them made way. It had no learned potential, hops or settling, so how fast its form arises is unknown, and charge 0 wasn't started from it. A formation energy has the Fermi level at the conduction edge, counts O from ½O₂ and H from ½H₂ at rest, and has Kumagai and Oba's correction for a charge's images. A level (q/q′) is the Fermi level at which those charges tie. Levels are counted from the same method's conduction edge in the perfect cell, with its atoms at rest, so a negative one is in the gap and a positive one in the band. That edge is at Γ, from a 2×2×2 mesh. Electrons that spread over more than a quarter of the atoms are the band's, and give no value. Atoms' shares and charges, lengths and harmonic wavenumbers are r²SCAN's. A free energy adds the ideal gas and three modes for each atom that comes or goes, and no other change in the film's vibrations or edges. To see whether the glass itself had relaxed, each full shell's form was undone, with any missing O put back in the best of up to 25 holes. A form one hop away wasn't, and may include such a gain. It's the end of one of the lowest few hops, and others may end lower. In, Ga and Zn count as bonded to O within 2.65, 2.35 and 2.5 Å, and to H within 2.45, 2.2 and 2.25. A bond to O is broken or made if it passes that by 0.15 Å on both sides. Coordinates are in Å from the O, the vacant site, the H or the middle of two H.", "film's_making": "The film is modelled by 6 cubic, periodic and stoichiometric cells of 156 atoms, with no surface and no hydrogen of their own. A learned potential cooled each from a melt, at 10 K/ps from 1,900 to 700 K, at no pressure. 2 more of this film's cells were dropped for beginning to crystallise. r²SCAN relaxed the cells to zero pressure, though a cube keeps a shear stress of about 1 GPa, and aged them: it put a vacancy (neutral, and +2) or a proton at each O, or a hydride beside each metal atom, relaxed, undid that and relaxed again, and kept any form that was over 0.04 eV lower with no O–O or metal–metal bond. A wider search can still find lower ones. A sputtered or ALD film isn't made so, and its structure may differ.", "known_errors": "At 34 sites r²SCAN's search was repeated with twice the effort and another seed. Of their 60 forms, 49 kept their energy within 0.05 eV. Seven came out lower, by up to 0.4 eV (about 30% of r²SCAN's gap), and four higher, by up to 0.75. Forms in five compositions were relaxed again in cells eight times as large, in r²SCAN at the lower cutoff and with no new search. Some bare vacancies then gave their electrons to the band, and fell by 0.4 to 1.5 eV (30% of r²SCAN's gap or more), so the small cell can hold forms that a film wouldn't. They were all three neutral ones whose filled level lay within 0.3 eV of the conduction edge, three of 13 from there to 0.7, and seven of nine at +1 within 0.6, but none of 13 deeper forms. With electrons kept at the defect, 39 levels moved by 0.05 eV (root mean square; 4% of that gap), and 81 formation energies by 0.06, but 20 others, in which more than five atoms move over 0.5 Å, by 0.18 (15%). At the same structures, 16 r²SCAN levels differed in VASP by 0.04 eV, and 40 formation energies by 0.07 (root mean squares; 3 and 5% of the gap). From each method's conduction edge, 29 levels lay on average 0.57 eV higher in r²SCAN than in the RPA with G₀W₀'s edge, and 0.40 higher in HSE06 (19 and 14% of G₀W₀'s gap). DD-PBE0's and HISS's differed from the RPA's by 2 and 5% of it (root mean squares), though their gaps are 17% wider. Those tests were made before the hydroxyl was searched at −1. With about twice the starts its energy stayed within 0.05 eV at 17 of 24 sites, fell at six, by up to 0.3 eV (about 25% of r²SCAN's gap), and rose at one, by 0.4. A site then also starts from the whole cell's other minima, which lowered about one in eight, by a median of 0.3 eV and up to 1.2. Others may be missed by as much. In cells eight times as large, 20 forms with two electrons trapped beside one H were relaxed again too. Five of the nine whose filled level lay over r²SCAN's conduction edge or within 0.3 eV of it gave them to the band, but none of 11 deeper ones. With their electrons kept, their levels moved by 0.05 eV (root mean square; 3% of r²SCAN's gap). With the hydroxyl, 13 r²SCAN levels differed in VASP by 0.02 eV (2% of the gap), and 11 lay on average 0.57 eV over the RPA's, HSE06's 0.36 over, DD-PBE0's 0.04 under and HISS's 0.06 over (19, 12, 1 and 2% of G₀W₀'s gap). The correction for images puts its whole charge at the H, which by a model of two point charges lowers its level by about 0.02 eV.", "lab_check": "We found no measured thermodynamic level or formation energy of this defect in an amorphous film, so those and their trends with composition are unchecked. r²SCAN and HSE06 make H a shallow donor in crystalline ZnO, In₂O₃ and β-Ga₂O₃, as H or muonium is observed to be, while DD-PBE0 and HISS put its (+1/−1) level 0.3 eV under β-Ga₂O₃'s conduction edge. In dense amorphous InGaZnO₄ each method makes the lowest H⁺ stabler than the lowest H⁻ up to the conduction edge, in all eight cells, and in HSE06 no neutral atom was stable at any of 58 sites, as measured carriers and muons imply. A hydroxyl beside two trapped electrons, which was searched after that check, is stabler than the cell's lowest H⁺ at the edge in one of them in DD-PBE0 and HISS, and in none in r²SCAN or HSE06. With no bar set, H⁻'s filled level there (at the 50 or so sites where it stood out from the valence band) was on average 27% shallower in HSE06 than a measured state that grows with H but may be OH's, and 3 to 6% deeper in HISS and DD-PBE0. Five of hydrogen's harmonic wavenumbers in crystalline ZnO and In₂O₃ were 5.3% from measured ones in r²SCAN (root mean square, with the stretches' anharmonicity taken out), which just misses our bar of 5%. HSE06's gap of amorphous InGaZnO₄ is 21% under measured ones, and DD-PBE0's and HISS's are 8 to 9% over.", "cell": {"atoms": "In12 Ga12 Zn48 O84", "side_Å": 12.55, "film's_density_g/cm³": 5.7}, "site": "cell 5, site 107, an O that was chosen at random, apart from its cell's others", "cell's_gap_eV": {"r²SCAN": 1.16, "HSE06": 2.33, "DD-PBE0": 3.24, "HISS": 3.21, "HSE06, relaxed": 2.36}, "calculated_static_permittivity_in_the_correction": 12.2, "charges": [{"charge": "+1", "starting_structures": "55, of which 10 went to another place or bonding", "hydrogen_is": "a hydroxyl", "hydrogen": [{"nearest_O_Å": 0.976, "next_O_Å": 2.02, "between_those_O_Å": 2.85, "nearest_O's_metals": "Zn at 1.97 Å (4 O), Zn at 2.08 Å (5 O), Zn at 2.21 Å (5 O)", "Bader_charge_e": 0.6}], "from_the_chosen_site_Å": 3.09, "film's_change": {"furthest_move": "Zn by 0.62 Å", "move_over_0.5_Å": "2 Zn", "bonds_broken": "1 Zn–O", "bonds_made": "1 Zn–O"}, "atoms_within_3.5_Å_xyz": "H 0.00 0.00 0.00; O -0.24 -0.78 -0.54; O 0.49 0.55 1.88; Zn 2.13 -0.33 1.08; Zn 0.21 -2.41 0.46; Zn -2.42 -0.47 -0.47; Zn -0.08 -0.57 -2.60; O -2.67 0.72 1.01; O 3.00 0.62 -0.32; In -1.52 0.59 2.74; O -2.14 -0.02 -2.36; O 2.07 -2.46 0.99; O -1.61 2.79 -1.08; O 0.50 1.19 -3.17", "H's_wavenumbers_cm⁻¹": [3526, 912, 790], "formation_energy_eV": {"r²SCAN": -0.76, "HSE06": -0.55, "DD-PBE0": -0.17, "HISS": -0.21, "HSE06, relaxed": -0.52}, "of_which_the_images'_correction_in_r²SCAN_eV": 0.12, "to_add_for_a_free_energy_eV": {"for its H, against 0.05 bar of H₂": {"100 °C": 0.44}}}, {"charge": "0", "searched_without": "any start from the hydroxyl beside trapped electrons, which with one electron may be a form too, and the lowest", "starting_structures": "2, of which 1 trapped their charge elsewhere in the film and 1 gave electrons to the conduction band", "no_form": "r²SCAN found none here, and the hybrids weren't tried."}, {"charge": "−1", "searched_as": "H⁻ on metal", "starting_structures": "45, of which 15 went to another place or bonding and 4 gave electrons to the conduction band", "hydrogen_is": "H on metal", "hydrogen": [{"nearest_O_Å": 2.34, "its_metals": "In at 1.83 Å (5 O), In at 2.06 Å (4 O), Zn at 2.16 Å (4 O)", "Bader_charge_e": -0.46}], "from_the_chosen_site_Å": 2.74, "film's_change": {"furthest_move": "O by 0.26 Å"}, "atoms_within_3.5_Å_xyz": "H 0.00 0.00 0.00; In 0.46 1.03 -1.45; In 1.74 -1.01 0.47; Zn -1.01 0.31 1.88; O 0.97 0.07 2.13; Zn -1.32 -1.85 -0.61; O -1.08 -0.66 -2.17; O 0.56 -2.52 -0.25; O -2.09 -1.12 1.20; O 2.48 0.15 -1.15; O 1.45 2.39 0.01; O -1.46 1.99 -1.45; O -1.39 2.15 1.66; Zn 1.67 1.99 1.93; Zn -2.68 0.52 -1.97; Ga -1.82 2.91 0.07", "H's_wavenumbers_cm⁻¹": [1494, 946, 788], "highest_filled_Kohn–Sham_level_with_over_8%_on_H,_where_near_or_over_the_valence_edge_eV": {"HSE06": -2.07, "DD-PBE0": -2.95, "HISS": -2.85, "HSE06, relaxed": -2.09}, "formation_energy_eV": {"r²SCAN": 0.81, "HSE06": 0.6, "DD-PBE0": 0.2, "HISS": 0.23, "HSE06, relaxed": 0.58}, "of_which_the_images'_correction_in_r²SCAN_eV": 0.13, "to_add_for_a_free_energy_eV": {"for its H, against 0.05 bar of H₂": {"100 °C": 0.32, "250 °C": 0.44}}}, {"charge": "−1", "searched_as": "a hydroxyl beside two trapped electrons", "starting_structures": "97, of which 30 gave electrons to the conduction band, 13 went to another place or bonding and 6 trapped their charge elsewhere in the film", "hydrogen_is": "a hydroxyl", "hydrogen": [{"nearest_O_Å": 0.965, "next_O_Å": 2.49, "between_those_O_Å": 2.65, "nearest_O's_metals": "Zn at 1.93 Å (4 O), In at 2.22 Å (7 O)", "Bader_charge_e": 0.56}], "trapped_electrons": {"of_the_highest_filled_level": "In with 3 O has 17% (and gains 0.63 e), In with 4 O has 12% (and gains 0.44 e)", "closest_of_those_metals": "In–In at 2.75 Å, against 3.27 in the perfect film"}, "from_the_chosen_site_Å": 3.3, "film's_change": {"furthest_move": "O by 2.15 Å", "move_over_0.5_Å": "1 O", "bonds_broken": "2 In–O and 1 Zn–O", "bonds_made": "1 In–O"}, "atoms_within_3.5_Å_xyz": "H 0.00 0.00 0.00; O -0.15 -0.90 -0.31; Zn 0.99 -2.20 0.56; O -2.40 0.49 -0.44; In -1.39 -0.69 -2.14; Zn 0.70 0.48 2.73; In -2.53 -0.61 1.31; O 1.03 2.11 1.79; O 2.09 -1.06 1.82; O -1.04 1.44 -2.54; O -1.45 0.82 2.75; O 0.98 -0.89 -3.17; Zn 2.33 -1.54 -2.00; Zn -2.24 2.45 -1.01", "H's_wavenumbers_cm⁻¹": [3750, 913, 490], "trapped_electrons'_Kohn–Sham_level_eV": {"r²SCAN": -0.8, "HSE06": -1.56, "DD-PBE0": -2.4, "HISS": -2.14, "HSE06, relaxed": -1.58}, "formation_energy_eV": {"r²SCAN": 0.35, "HSE06": 0.06, "DD-PBE0": -0.33, "HISS": -0.22, "HSE06, relaxed": 0.03}, "of_which_the_images'_correction_in_r²SCAN_eV": 0.09, "to_add_for_a_free_energy_eV": {"for its H, against 0.05 bar of H₂": {"100 °C": 0.43}}, "relaxed_at_+1,_in_r²SCAN_at_the_lower_cutoff": {"over_the_form_given_at_+1_eV": 1.77, "film's_furthest_atom_from_its_first_place_Å": 0.86}}], "level_(+1/−1)_from_the_conduction_edge_eV": {"r²SCAN": 0.55, "HSE06": 0.3, "DD-PBE0": -0.08, "HISS": -0.01, "HSE06, relaxed": 0.28}, "that_level_with_each_form_at_−1_eV": {"searched as H⁻ on metal": {"r²SCAN": 0.79, "HSE06": 0.57, "DD-PBE0": 0.18, "HISS": 0.22, "HSE06, relaxed": 0.55}, "searched as a hydroxyl beside two trapped electrons": {"r²SCAN": 0.55, "HSE06": 0.3, "DD-PBE0": -0.08, "HISS": -0.01, "HSE06, relaxed": 0.28}}, "stable_charge_at_the_conduction_edge,_before_any_hop": {"r²SCAN": "+1", "HSE06": "+1", "DD-PBE0": "−1", "HISS": "−1", "HSE06, relaxed": "+1"}, "those_methods_agree_on_it": false, "notes": ["In the second form at −1, the film doesn't go back once the defect is undone, but in r²SCAN stays 1.80 eV over where it began."], "note_on_the_runs": "A run of rough relaxations has up to four, with the time of all and the steps of the longest.", "run_times": ["rough r²SCAN relaxations of a search, in our DFT code, 31 runs (156 to 157 atoms): 44 to 452 s each on 8 vCPUs (AMD EPYC, Intel Xeon).", "relaxations with a learned potential, and not DFT, 2 runs (157 atoms): 5 to 6 s each on one shared H100.", "r²SCAN relaxation and single point, in our DFT code, 4 runs (156 to 157 atoms): 214 to 743 s each on 8 vCPUs (AMD EPYC, Intel Xeon).", "single points in HSE06, DD-PBE0, HISS, with the search for lower states, in our DFT code, 3 runs (156 to 157 atoms): 36 to 47 s each on one H200.", "HSE06 relaxation and single point, in our DFT code, 3 runs (156 to 157 atoms): 18 to 25 s each on one H200.", "r²SCAN force constants by finite differences, in our DFT code, 3 runs (157 atoms): 227 to 495 s each on 8 vCPUs (AMD EPYC).", "the molecule H₂ in each method, in our DFT code (2 atoms): 51 s on one H200.", "rough r²SCAN relaxations of a search, in our DFT code, 27 runs (156 to 157 atoms): 172 to 1,635 s each on 4 vCPUs (AMD EPYC, Intel Xeon).", "single points in HSE06, DD-PBE0, HISS, with the search for lower states, in our DFT code (157 atoms): 47 s on one H100.", "HSE06 relaxation and single point, in our DFT code (157 atoms): 27 s on one H100.", "r²SCAN relaxation and single point, in our DFT code (156 atoms): 14 s on one H200.", "single points in r²SCAN, HSE06, DD-PBE0, HISS, with the search for lower states, in our DFT code (156 atoms): 105 s on one H200.", "single points in HSE06, with the search for lower states, in our DFT code (156 atoms): 33 s on one H200."]}